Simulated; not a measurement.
{"material": "amorphous In₆₆Sn₃₄ oxide", "nominal_atomic_percent": {"In": 24.72, "O": 62.55, "Sn": 12.73}, "how_its_cells_were_made": "The learned potential PET-MAD-S 1.6 cooled 6 melts of about 98 atoms (starting temperature 3600 to 4200 K) at 80 to 92 K/ps, with its pressure corrected to DFT's, to 45% of their starting temperature, and then to 300 K in a few ps. VASP, in r²SCAN+rVV10 without spin, then relaxed each glass's atoms and volume at 0 K. Springs kept the hot anions from pairing. So fast a quench leaves more disorder than a real glass has, and the composition may really crystallise or unmix.", "cell": "Number 3 of 6. One cell's values scatter about the glass's.", "atoms_in_the_cell": {"In": 24, "O": 60, "Sn": 12}, "structure": {"method": "A learned potential's quench, last relaxed in r²SCAN+rVV10 by our DFT code.", "cubic_cell_side_angstrom": 10.788, "positions_angstrom": {"In": [[0.15, 10.61, 5.02], [4.54, 3.81, 2.81], [9.24, 5.76, 1.86], [9.45, 5.14, 9.37], [6.32, 4.15, 9.15], [10.45, 2.04, 10.03], [2.13, 7.86, 6.72], [0.9, 7.44, 10.71], [1.82, 4.53, 8.76], [9.5, 2.64, 4.26], [7.09, 10.59, 5.03], [4.73, 9.56, 7.39], [1.7, 1.74, 6.97], [4.89, 7.9, 4.52], [9.21, 8.23, 4.46], [2.73, 1.6, 1.33], [0.62, 10.14, 1.9], [5.95, 0.54, 10.42], [1.78, 6.81, 3.69], [9.89, 9.5, 7.8], [4.05, 6.97, 9.49], [1.89, 3.15, 4.18], [4.19, 4.97, 6.28], [2.12, 10.25, 9.55]], "O": [[0.41, 4.18, 10.52], [3.0, 6.0, 7.86], [5.35, 5.59, 10.34], [9.1, 9.86, 5.84], [3.41, 7.74, 2.89], [5.98, 6.52, 3.34], [5.02, 9.87, 3.32], [6.35, 2.54, 10.52], [2.72, 4.91, 3.08], [8.53, 4.24, 5.82], [1.41, 2.51, 8.8], [5.54, 7.84, 8.31], [2.05, 8.96, 0.67], [9.26, 3.21, 8.73], [5.87, 0.22, 8.38], [3.08, 8.68, 8.55], [3.35, 6.67, 5.33], [7.6, 5.69, 8.56], [6.84, 2.67, 7.65], [8.94, 7.16, 6.38], [6.15, 6.09, 6.04], [0.63, 6.94, 5.42], [9.03, 1.64, 0.76], [7.68, 7.2, 1.23], [9.64, 9.45, 1.1], [3.71, 2.01, 3.29], [10.5, 1.83, 6.11], [5.44, 3.99, 4.7], [8.34, 3.87, 3.04], [8.82, 6.28, 3.87], [9.74, 6.87, 10.57], [2.69, 3.44, 6.07], [3.31, 0.67, 7.88], [0.1, 5.43, 7.82], [0.13, 4.23, 4.57], [0.32, 8.9, 3.64], [4.01, 0.08, 0.32], [7.22, 9.97, 0.44], [8.21, 8.57, 8.68], [7.88, 9.53, 3.41], [5.17, 0.8, 5.69], [8.45, 4.53, 0.38], [2.53, 10.61, 2.65], [6.88, 1.38, 2.33], [9.47, 0.64, 8.49], [4.88, 7.99, 0.54], [0.95, 9.67, 6.77], [7.97, 1.62, 5.37], [6.34, 8.83, 5.96], [0.57, 6.18, 1.94], [0.38, 8.98, 9.38], [4.49, 3.67, 8.05], [3.42, 3.49, 0.83], [1.93, 1.01, 4.98], [1.1, 2.83, 2.24], [1.13, 0.72, 0.18], [3.54, 9.33, 5.62], [2.35, 5.97, 10.52], [6.17, 4.45, 1.83], [10.03, 0.73, 3.23]], "Sn": [[5.89, 6.4, 1.31], [7.56, 2.99, 1.3], [10.12, 5.5, 5.96], [3.83, 9.26, 1.69], [7.13, 5.09, 4.5], [1.71, 4.54, 1.25], [8.37, 0.07, 1.97], [3.7, 0.23, 4.37], [8.42, 8.44, 10.64], [7.17, 7.27, 7.36], [8.72, 2.05, 7.22], [5.03, 1.83, 7.42]]}}, "density": {"method": "The volume that VASP's r²SCAN+rVV10 gave after the learned potential's quench.", "known_error": "It was 4% from the measured density (root mean square) in 45 oxide glasses and dense films.", "g_per_cm3": 6.8}, "thermal_conductivity": {"method": "Calculated by the harmonic theory of Allen and Feldman, in r²SCAN+rVV10 without spin, by our plane-wave PAW DFT code. That relaxed the cell's atoms again at its volume, to 0.003 eV/Å, and found its force constants by perturbation theory, at 500 eV and Γ. They were interpolated to 4×4×4 wavevectors, with the long-ranged forces of the Born charges. A mode's diffusivity sums its couplings to the others by the heat flux, and we gave that sum's delta function a Gaussian's standard deviation of 1.1 meV, which is four spacings of the lower half of the modes. The modes have Bose–Einstein statistics, and the structure is frozen at every temperature. Anharmonicity, the long free paths of sound waves, any electrons' heat and a film's interfaces are left out.", "known_error": "It usually reads low, and it failed its check on films. For about 55 bulk oxide glasses at room temperature, it gave a median 0.8 of the measured value, and 0.65 to 1.1 for eight in ten. About a quarter of those were measured as diffusivities, which we multiplied by our own heat capacities. For 19 oxide and nitride films the median was 0.8 too, but that range was 0.5 to 1.6, and it predicted the changes between one laboratory's films no better than assuming none. In–Zn and In–Ga–Zn oxides read 0.45 to 0.75, and no oxide of Hf or Zr could be checked. Other temperatures are nearly unchecked, and the cold values can be much lower still, as Si₃N₄'s was at 100 K.", "at_300_k_w_per_m_k": 0.774, "along_x_y_and_z_at_300_k_w_per_m_k": [0.741, 0.807, 0.774], "by_temperature_w_per_m_k": {"100 K": 0.436, "150 K": 0.571, "200 K": 0.665, "250 K": 0.729, "300 K": 0.774, "400 K": 0.828, "500 K": 0.857, "600 K": 0.874}}, "dielectric_response": {"method": "Perturbation theory in r²SCAN+rVV10 by our DFT code, on a shifted 2×2×2 mesh, with the ions' part from the harmonic modes at Γ. One soft mode can dominate that part in a cell.", "known_error": "These weren't themselves checked against measurements. In 356 oxide cells both constants were a median 2% above those of a method in VASP, whose static constant erred by about 25% against measured oxides. That one was 1.6 to 1.8 times too high for five of nine films with much La or Zr, and only 0.4 to 0.6 of the four highest measured constants, those of Nb₂O₅, SrTa₂O₆, LaLuO₃ and a bismuth borate.", "electronic_dielectric_constant": 4.45, "static_dielectric_constant": 15.3, "mean_born_charges_e": {"In": 3.3, "O": -2.13, "Sn": 4.03}}, "run_times": ["r²SCAN+rVV10 relaxation, perturbation theory with a field and Allen–Feldman sums in our DFT code (96 atoms): 705 s on 16 vCPUs (AMD EPYC)."]}